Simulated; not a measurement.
{"material": "amorphous C₅₆H₄₄ at 2.476 g/cm³", "family": "covalent amorphous films", "design": {"base": "C", "second": "H", "second_percent": 44, "third": null, "third_percent": 0, "fourth": null, "fourth_percent": 0, "packing": 103}, "nominal_atomic_percent": {"C": 56.0, "H": 44.0}, "method": "One cell of this glass, which learned potentials quenched from the melt and DFT then relaxed. One cell's values scatter about the glass's. Springs hindered gas molecules from forming while it was hot, and where there is Si they also hinder any O from bonding to C or H. The density is an input. So fast a quench leaves far more dangling bonds than a real film has, and the composition may really crystallise or unmix. VASP then calculated the cells in r²SCAN+rVV10 at one k-point, without spin. A learned potential proposes how the ions follow a strain or a field, and directions in which it slides are pinned. That can leave one cell's modulus a fifth too high. The moduli are Voigt's averages, an upper bound. Neighbours are counted within 0.4 Å of the sum of their covalent radii but not across four-membered rings, and their means are over the atoms other than hydrogen. The mean bond length averages each kind of bond's median, and leaves out bonds to hydrogen. The formation energy is from the elements' crystals and molecules, with no correction. The electrons' responses are plain r²SCAN's. The spectrum is of independent electrons on a finer mesh, with the empty bands raised by HSE06's shift. The index is at 633 nm, from ε∞ in a finite field, with that spectrum's dispersion.", "check_against_measurements": {"summary": "Against measurements on deposited films, at their measured densities, this method's mean error, and its root-mean-square error in a change, were: Young's modulus 15% high and 31% (9 cases, and 4 with no value); index 31% high and 76% (10 cases, and 7 with no value); dielectric constant κ 4% low and 23% (13 cases, and 1 with no value). Over amorphous materials of all sorts, they were 1% high and 2% for 50 bond lengths, and 1% high and 13% for 53 coordination numbers. The index did no better than predicting no change. No formation energy or thermal conductivity was compared.", "properties": {"Young's modulus": {"bar": "missed, with an error in a change of 31%, against a bar of 22% and 143% for predicting no change", "least_change_taken_as_resolved": "37%"}, "dielectric constant κ": {"bar": "missed, with an error in a change of 23%, against a bar of 15% and 40% for predicting no change", "least_change_taken_as_resolved": "27%"}, "mean bond length": {"bar": "missed, with an error in a change of 2.7% among films, against a bar of 2% and 22% for predicting no change", "least_change_taken_as_resolved": "4%"}, "mean coordination number": {"bar": "missed, with an error in a change of 13% (15% among films), against a bar of 10% and 69% for predicting no change", "least_change_taken_as_resolved": "17%"}}, "failed": {"refractive index": "an error in a change of 76%, against a bar of 3.5% and 18% for predicting no change"}}, "atoms_in_the_cell": {"C": 81, "H": 64}, "density_g_per_cm3": 2.476, "youngs_modulus_gpa": 375.956, "mean_coordination": 3.802, "mean_bond_length_angstrom": 1.488, "formation_energy_ev_per_atom": 0.252, "pressure_gpa": 37.007, "bulk_modulus_gpa": 270.725, "shear_modulus_gpa": 148.183, "hse06_gap_between_levels_at_gamma_ev": 1.126, "failures": ["It gave no response to a field. Its ε∞ was very uneven or far too large, as a level in the gap can make it, and is left out."], "structure_from_the_learned_potential": {"cubic_cell_side_angstrom": 8.861, "positions_angstrom": {"C": [[3.861, 7.498, 1.682], [0.483, 1.978, 4.111], [6.373, 2.395, 7.796], [1.866, 4.496, 3.763], [2.298, 6.446, 6.763], [2.912, 6.873, 2.601], [7.684, 2.873, 7.605], [3.826, 3.244, 4.756], [5.306, 3.453, 2.435], [0.613, 8.314, 2.027], [3.811, 1.017, 1.862], [5.17, 0.999, 2.325], [8.769, 7.535, 6.337], [0.474, 3.458, 6.092], [3.173, 2.973, 6.073], [7.422, 8.027, 5.827], [5.026, 2.301, 4.552], [0.896, 2.176, 5.493], [2.911, 6.716, 3.982], [0.842, 7.074, 1.164], [1.946, 2.747, 0.532], [7.237, 1.552, 1.384], [8.793, 7.759, 7.854], [2.964, 3.416, 3.583], [6.719, 8.669, 7.991], [8.436, 6.568, 3.544], [8.331, 3.752, 0.56], [6.405, 8.047, 6.88], [5.413, 4.637, 7.624], [5.702, 5.781, 2.441], [8.042, 3.22, 6.345], [6.075, 2.248, 0.41], [1.29, 1.97, 1.62], [1.795, 6.148, 8.111], [5.979, 4.54, 3.131], [2.419, 5.406, 5.926], [3.483, 7.605, 5.072], [3.811, 3.875, 2.469], [6.276, 5.786, 7.231], [2.396, 5.568, 4.55], [8.075, 0.253, 8.128], [1.16, 7.388, 8.597], [1.06, 8.128, 5.577], [3.548, 8.755, 0.959], [8.33, 7.967, 2.953], [1.237, 3.858, 7.251], [4.122, 6.492, 0.55], [7.292, 2.529, 5.302], [5.499, 3.284, 6.921], [1.826, 1.455, 7.431], [8.332, 1.208, 0.442], [8.774, 4.951, 0.242], [5.476, 4.549, 0.269], [7.11, 1.865, 2.944], [8.657, 2.562, 8.61], [6.259, 4.481, 4.575], [4.949, 0.842, 5.012], [1.209, 2.631, 8.137], [4.462, 8.618, 8.643], [5.989, 3.166, 5.354], [5.206, 5.652, 1.036], [2.216, 1.837, 6.042], [0.665, 0.721, 1.155], [4.698, 6.845, 5.593], [5.627, 3.412, 0.996], [8.546, 6.076, 1.174], [8.69, 5.513, 2.551], [5.858, 8.644, 0.281], [5.607, 2.181, 3.111], [1.252, 5.008, 2.493], [0.711, 5.103, 7.913], [2.75, 5.767, 0.426], [2.551, 4.171, 6.682], [4.202, 2.614, 7.075], [4.37, 7.252, 8.092], [7.976, 2.559, 3.942], [5.382, 7.011, 6.947], [5.981, 0.954, 1.113], [1.982, 6.125, 1.735], [3.861, 0.004, 4.411], [2.395, 7.756, 6.14]], "H": [[1.065, 7.809, 4.555], [4.357, 0.534, 7.917], [7.395, 8.046, 2.4], [2.535, 8.776, 0.674], [2.995, 4.732, 0.348], [6.892, 6.032, 8.08], [4.801, 7.678, 2.17], [7.188, 1.508, 5.636], [7.3, 4.742, 4.799], [8.148, 3.593, 3.707], [0.229, 1.488, 6.026], [4.357, 1.565, 7.039], [8.296, 0.852, 7.244], [2.58, 2.444, 3.388], [3.866, 2.828, 8.076], [3.775, 4.953, 2.498], [1.183, 4.161, 1.863], [1.928, 8.115, 8.451], [4.906, 6.198, 3.073], [3.459, 7.049, 7.567], [4.204, 8.498, 3.478], [7.699, 3.639, 1.411], [7.079, 7.448, 4.998], [5.876, 0.392, 4.67], [2.675, 1.119, 8.0], [8.261, 8.65, 3.773], [1.108, 2.555, 3.51], [1.96, 3.769, 0.805], [7.149, 0.849, 3.311], [3.415, 3.605, 1.524], [1.956, 1.766, 2.401], [7.589, 0.156, 5.426], [2.964, 0.55, 4.167], [1.503, 8.397, 2.659], [0.512, 2.6, 2.015], [0.328, 6.475, 4.306], [3.732, 1.953, 1.368], [5.731, 5.304, 5.0], [0.918, 0.31, 5.53], [4.41, 5.811, 5.536], [4.256, 4.231, 4.883], [5.503, 0.124, 2.87], [2.949, 2.452, 0.335], [6.083, 7.74, 0.856], [4.985, 0.683, 6.072], [5.451, 7.002, 4.827], [7.577, 6.543, 1.018], [7.976, 4.711, 2.7], [6.465, 6.551, 2.533], [8.069, 7.047, 8.208], [1.29, 0.431, 0.342], [6.281, 1.41, 7.343], [2.749, 8.495, 6.838], [1.063, 4.107, 4.401], [1.158, 0.627, 7.368], [4.425, 5.006, 7.399], [3.113, 0.975, 2.66], [8.789, 6.47, 6.141], [2.692, 1.016, 5.575], [6.955, 5.581, 6.419], [0.581, 0.954, 3.805], [3.153, 4.437, 7.532], [0.054, 5.501, 7.154], [7.508, 6.347, 4.038]]}}, "structure_relaxed_by_dft": {"cubic_cell_side_angstrom": 8.861, "positions_angstrom": {"C": [[3.868, 7.505, 1.669], [0.51, 2.052, 4.083], [6.387, 2.347, 7.788], [1.991, 4.536, 3.695], [2.291, 6.411, 6.724], [2.906, 6.871, 2.584], [7.723, 2.773, 7.556], [3.838, 3.23, 4.783], [5.249, 3.44, 2.444], [0.631, 8.322, 2.034], [3.829, 1.021, 1.862], [5.19, 0.99, 2.326], [8.772, 7.548, 6.333], [0.493, 3.52, 6.012], [3.194, 2.944, 6.095], [7.423, 8.029, 5.827], [5.038, 2.29, 4.557], [0.914, 2.178, 5.477], [2.842, 6.752, 3.945], [0.861, 7.071, 1.163], [1.95, 2.777, 0.504], [7.253, 1.569, 1.392], [8.805, 7.76, 7.849], [2.946, 3.373, 3.64], [6.733, 8.657, 7.99], [8.398, 6.576, 3.546], [8.372, 3.744, 0.618], [6.405, 8.047, 6.873], [5.416, 4.618, 7.621], [5.657, 5.76, 2.439], [8.034, 3.166, 6.342], [6.112, 2.242, 0.412], [1.312, 2.003, 1.604], [1.798, 6.132, 8.092], [5.989, 4.518, 3.106], [2.487, 5.369, 5.929], [3.467, 7.6, 5.044], [3.78, 3.815, 2.485], [6.263, 5.791, 7.226], [2.358, 5.539, 4.528], [8.088, 0.255, 8.125], [1.177, 7.38, 8.587], [1.056, 8.123, 5.546], [3.567, 8.764, 0.962], [8.34, 7.981, 2.96], [1.237, 3.847, 7.24], [4.116, 6.514, 0.53], [7.294, 2.518, 5.28], [5.523, 3.258, 6.926], [1.827, 1.438, 7.43], [8.354, 1.214, 0.444], [8.776, 4.939, 0.261], [5.452, 4.533, 0.276], [7.127, 1.885, 2.945], [8.66, 2.576, 8.626], [6.29, 4.479, 4.566], [4.954, 0.824, 4.997], [1.206, 2.634, 8.121], [4.494, 8.641, 8.661], [5.998, 3.16, 5.348], [5.187, 5.654, 1.027], [2.229, 1.821, 6.051], [0.687, 0.734, 1.159], [4.699, 6.852, 5.56], [5.636, 3.408, 1.008], [8.565, 6.078, 1.192], [8.711, 5.518, 2.573], [5.891, 8.636, 0.294], [5.613, 2.176, 3.113], [1.285, 4.99, 2.501], [0.703, 5.089, 7.909], [2.765, 5.757, 0.405], [2.573, 4.146, 6.702], [4.226, 2.581, 7.072], [4.359, 7.294, 8.085], [7.987, 2.594, 3.934], [5.367, 7.017, 6.932], [6.008, 0.953, 1.119], [2.0, 6.118, 1.701], [3.846, 0.006, 4.394], [2.385, 7.738, 6.101]], "H": [[1.037, 7.781, 4.528], [4.401, 0.585, 7.963], [7.397, 8.075, 2.412], [2.558, 8.803, 0.667], [3.042, 4.725, 0.347], [6.871, 6.038, 8.085], [4.808, 7.666, 2.158], [7.163, 1.478, 5.548], [7.329, 4.738, 4.804], [8.134, 3.631, 3.706], [0.24, 1.504, 5.99], [4.382, 1.536, 6.996], [8.296, 0.857, 7.247], [2.562, 2.39, 3.496], [3.899, 2.76, 8.084], [3.748, 4.895, 2.455], [1.183, 4.145, 1.875], [1.951, 8.104, 8.444], [4.865, 6.156, 3.074], [3.43, 7.213, 7.604], [4.183, 8.511, 3.457], [7.794, 3.619, 1.505], [7.092, 7.448, 4.991], [5.866, 0.358, 4.63], [2.676, 1.106, 8.007], [8.294, 8.673, 3.779], [1.08, 2.74, 3.539], [1.932, 3.806, 0.756], [7.183, 0.87, 3.317], [3.333, 3.545, 1.563], [2.002, 1.847, 2.37], [7.589, 0.166, 5.439], [2.939, 0.549, 4.165], [1.51, 8.417, 2.678], [0.526, 2.625, 2.0], [0.203, 6.456, 4.383], [3.765, 1.95, 1.349], [5.756, 5.3, 4.989], [0.946, 0.309, 5.46], [4.434, 5.813, 5.483], [4.26, 4.221, 4.902], [5.522, 0.112, 2.87], [2.965, 2.503, 0.319], [6.111, 7.731, 0.871], [5.025, 0.632, 6.054], [5.464, 7.036, 4.806], [7.591, 6.541, 1.041], [7.983, 4.728, 2.709], [6.407, 6.544, 2.506], [8.097, 7.028, 8.193], [1.298, 0.428, 0.346], [6.234, 1.361, 7.36], [2.726, 8.476, 6.81], [0.558, 4.313, 5.268], [1.171, 0.602, 7.347], [4.432, 4.989, 7.38], [3.135, 0.989, 2.661], [8.793, 6.479, 6.144], [2.699, 0.991, 5.594], [6.947, 5.598, 6.412], [0.669, 1.058, 3.693], [3.156, 4.391, 7.563], [0.006, 5.484, 7.18], [7.416, 6.356, 3.934]]}}, "run_times": ["melt and quenches on learned NEPs in LAMMPS, and an anneal on PET-MAD-S 1.6, 6 runs (145 to 146 atoms): 8,382 to 11,953 s each on 4 vCPUs (AMD EPYC).", "r²SCAN+rVV10 relaxation in VASP, 6 runs (145 to 146 atoms): 298 to 748 s each on 16 vCPUs (AMD EPYC, Intel Xeon).", "r²SCAN response to a field in VASP, 2 runs (145 to 146 atoms): 706 to 1,616 s each on 16 vCPUs (AMD EPYC).", "r²SCAN+rVV10 force constants in VASP, 2 runs (145 to 146 atoms): 509 to 1,558 s each on 16 vCPUs (AMD EPYC, Intel Xeon).", "r²SCAN+rVV10 elastic constants in VASP, 6 runs (145 to 146 atoms): 541 to 1,722 s each on 16 vCPUs (AMD EPYC, Intel Xeon).", "HSE06 levels in VASP, 4 runs (145 to 146 atoms): 70 to 823 s each on 16 vCPUs (AMD EPYC).", "r²SCAN optical spectrum in VASP, 4 runs (145 to 146 atoms): 445 to 748 s each on 16 vCPUs (AMD EPYC, Intel Xeon).", "r²SCAN response to a field in VASP, with no result, 2 runs: 76 to 250 s each on 16 vCPUs (AMD EPYC)."]}